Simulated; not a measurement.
{"formula": "Sc4Co2NiIr", "space_group": "R-3m", "property": "relaxed structure and formation energy", "method": {"name": "r²SCAN", "program": "dft", "known_error": "On magnetic metals in our tests, it missed measured formation enthalpies by 0.08 eV per atom and volumes by 2% on average. Its competing phases and elements may have used any of our builds. Put on one zero, their energies agreed within 0.13 meV per atom in nine of ten, but about one magnetic run in fifty ended in another state."}, "notes": ["A learned potential took the relaxation's first steps, and DFT finished it. No distortion of lower symmetry was looked for, except any that an order of spins or orbitals brings, so the crystal may be unstable against one.", "The values with spin–orbit coupling rest on a further run, with no atom moved and the spins started along c. All the others leave it out.", "The hull is built from a list of measured and predicted phases of these elements, in the same method. Most of those were relaxed by a learned potential and then loosely by DFT, which in a few left the potential's cell as it was.", "In our tests the cohesive energies of 22 transition metals missed by 0.4 eV per atom on average, and a compound carries its elements' errors in proportion.", "The states at the Fermi level are averaged over about 0.1 eV.", "A label such as Sc1 counts that element's sites, in the structure's order.", "Our list of phases has no other structure of this formula, so none was compared.", "r²SCAN puts the magnetic metals Cr, Fe and Co too low in energy beside many of their compounds, so one that has been made can seem unstable, most of all where that element is among its competing phases. In our tests, the formation energies of CoSb, Co₂P, Zr₂Co, HfCo₂, FeGe, FeSi and Cr₃Si lay about 0.1 to 0.2 eV per atom above measured ones, but those of Pt's alloys with Cr or Fe (CrPt₃, FePt, FePt₃ and Fe₃Pt) lay about as far below.", "r²SCAN can give a metal moments that are too large, or that the real one lacks, and can choose the wrong order."], "caution": "Some of these results are doubtful; see the notes after them.", "values": {"formation_energy_eV_per_atom": -0.573, "energy_above_hull_meV_per_atom": 9, "cohesive_energy_eV_per_atom": 5.24, "band_gap_eV": 0.0, "states_at_fermi_level_per_eV_per_atom": 0.35, "unenhanced_sommerfeld_coefficient_mJ_per_K2_per_mol_of_atoms": 0.83, "density_g_per_cm3": 7.12, "volume_Å3_per_atom": 15.99, "magnetic_order": "ferromagnetic", "kind_of_order_is_decided_in_this_method": false, "net_moment_μB_per_formula_unit": 1.41, "formation_energy_with_spin_orbit_eV_per_atom": -0.569, "band_gap_with_spin_orbit_eV": 0.0, "states_at_fermi_level_with_spin_orbit_per_eV_per_atom": 0.35, "dimensions_of_bonding": 3, "is_polar": false, "nearest_neighbours_Å": {"Sc–Co": 2.74, "Sc–Ir": 2.75, "Sc–Ni": 2.75}, "neighbours": {"Sc1": "1 Ni at 2.75 Å, 4 Co (3 at 2.75 and 1 at 2.76 Å), 3 Ir at 2.75 Å and 6 Sc (3 at 3.17 and 3 at 3.18 Å)", "Sc2": "4 Co (1 at 2.74 and 3 at 2.75 Å), 3 Ni at 2.75 Å, 1 Ir at 2.75 Å and 6 Sc at 3.17 Å", "Co": "8 Sc (1 at 2.74, 6 at 2.75 and 1 at 2.76 Å), 3 Ni at 3.17 Å and 3 Ir at 3.18 Å", "Ni": "8 Sc at 2.75 Å and 6 Co at 3.17 Å", "Ir": "8 Sc at 2.75 Å and 6 Co at 3.18 Å"}, "lowest_mixture_of_other_formulas": [{"formula": "Sc2CoIr", "space_group": "Fm-3m", "share_of_atoms": 0.5, "formation_energy_eV_per_atom": -0.763, "structure_is_from": "the Materials Project"}, {"formula": "Sc2CoNi", "space_group": "P4/mmm", "share_of_atoms": 0.5, "formation_energy_eV_per_atom": -0.401, "structure_is_from": "Alexandria"}], "energy_above_that_mixture_meV_per_atom": 9}, "structure": {"cell": {"a": 4.488, "c": 21.999}, "sites": [["Sc", "6c", 0, 0, 0.1248], ["Sc", "6c", 0, 0, 0.3749], ["Co", "6c", 0, 0, 0.2503], ["Ni", "3a", 0, 0, 0], ["Ir", "3b", 0, 0, 0.5]], "relaxed_in": "r²SCAN", "before_relaxation": {"source": "a calculated one from the Alexandria database", "space_group": "R-3m", "cell": {"a": 4.486, "c": 21.924}, "sites": [["Sc", "6c", 0, 0, 0.1242], ["Sc", "6c", 0, 0, 0.3742], ["Co", "6c", 0, 0, 0.2502], ["Ni", "3a", 0, 0, 0], ["Ir", "3b", 0, 0, 0.5]]}}, "notes_on_the_results": {"notes": ["The formation energy is relative to hcp Sc (ferromagnetic in r²SCAN, unlike the real metal; the moments lower that metal by about 40 meV per Sc atom), ferromagnetic fcc Co (lower in r²SCAN than its usual form), ferromagnetic fcc Ni and fcc Ir.", "The relaxed crystal is itself among the listed phases, one from Alexandria.", "The magnetic order is undecided, since the lowest states are too close to rank with confidence."]}, "run_times": {"relaxation_and_ground_state": ["The learned potential PET-OMat, first guess at the structure, which DFT may not use (8 atoms): 9 s on 4 vCPUs (AMD EPYC).", "r²SCAN single point, 5 runs (8 atoms): from 8 s (392 k-points, light settings) to 19 s (392 k-points, spin-polarised, light settings) on 4 vCPUs (AMD EPYC), summing to 63 s.", "r²SCAN single point, 11 runs (spin-polarised): from 12 s to 58 s (both of those: 16 atoms, 196 k-points, light settings) on 16 vCPUs (AMD EPYC), summing to 3.8 min.", "r²SCAN relaxation (8 atoms, 338 k-points, spin-polarised, 5 steps): 12 s on 16 vCPUs (AMD EPYC).", "r²SCAN single point with band energies (8 atoms, 864 k-points, bands at 180 k-points, spin-polarised): 20 s on 16 vCPUs (AMD EPYC).", "r²SCAN single point with density of states (8 atoms, 196 k-points, 1,568-point k-mesh for the density of states, spin-polarised): 12 s on 16 vCPUs (AMD EPYC).", "r²SCAN+SOC single point with density of states (8 atoms, 196 k-points, 1,568-point k-mesh for the density of states): 29 s on 16 vCPUs (AMD EPYC).", "Together these used 85 vCPU-minutes."]}}